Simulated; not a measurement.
{"formula": "ZrMn11B", "space_group": "P1", "property": "Bader charges", "method": {"name": "r²SCAN, with Bader's analysis of the density", "program": "our DFT code", "known_error": "In our tests on over 100 crystals, our DFT code's and VASP's mean charges of an element differed by 0.01 e in the median, and by about 0.3 e at most, in perchlorates, where our DFT code's match a calculation with all the electrons."}, "notes": ["Sites are numbered by element in the order of the structure's list, and are given only where an element's atoms differ by 0.05 e or more.", "A Bader charge is not an oxidation state: in a salt it's usually smaller, and in an alloy it also counts how the atoms share the space.", "Our own script averages the atoms' charges, and gives any maximum of the density on a bond between two like atoms of a non-metal or metalloid to those atoms.", "Electrons between the atoms, as in an electride, count as an atom's unless the density has a maximum there.", "The remaining notes are on the crystal's structure and ground state.", "r²SCAN can give a metal moments that are too large, or that the real one lacks, and can choose the wrong order.", "r²SCAN's large moments on Mn made several metals' volumes over 5% too large in our tests."], "caution": "The crystal's structure or ground state is in some doubt; see the notes after the results.", "values": {"mean_charges_e": {"Zr": 1.44, "Mn": -0.03, "B": -1.15}, "charges_of_unlike_sites_e": {"Mn1": 0.12, "Mn2": -0.26, "Mn3": -0.06, "Mn4": -0.02, "Mn5": 0.04, "Mn6": -0.24, "Mn7": -0.01, "Mn8": -0.09, "Mn9": 0.15, "Mn10": -0.01, "Mn11": 0.1}, "mean_basin_volumes_Å3": {"Zr": 15.6, "Mn": 13.9, "B": 12.7}}, "structure": {"cell": {"a": 4.857, "b": 6.411, "c": 6.605, "alpha": 84.44, "beta": 68.72, "gamma": 71.42}, "sites": [["Zr", "1a", 0, 0, 0], ["Mn", "1a", 0.0211, 0.3697, 0.6631], ["Mn", "1a", 0.0213, 0.9973, 0.5163], ["Mn", "1a", 0.03, 0.4978, 0.0215], ["Mn", "1a", 0.3281, 0.2029, 0.2101], ["Mn", "1a", 0.3548, 0.6352, 0.6476], ["Mn", "1a", 0.4976, 0.0004, 0.5248], ["Mn", "1a", 0.5051, 0.7609, 0.2151], ["Mn", "1a", 0.5471, 0.2334, 0.7895], ["Mn", "1a", 0.6721, 0.3408, 0.3541], ["Mn", "1a", 0.6962, 0.7722, 0.8089], ["Mn", "1a", 0.9998, 0.6517, 0.3681], ["B", "1a", 0.5667, 0.4569, 0.0276]], "relaxed_in": "r²SCAN", "starting_structure": "a calculated one from the Alexandria database"}, "ground_state": {"method": "r²SCAN", "program": "our DFT code", "energy_above_hull_meV_per_atom": 152, "magnetic_order": "antiferromagnetic"}, "notes_on_the_results": {"notes": ["The remaining notes are on the crystal's structure and ground state.", "The crystal's relaxation began in space group C2/m with 13 atoms in the primitive cell, and didn't keep that symmetry.", "A non-collinear magnetic order, of which none was calculated, is likely to be lower.", "Against the structure on which the magnetic orders were first compared, the lowest one's relaxation strains the crystal by up to 2.1% and shifts atoms by up to 0.32 Å."]}, "run_times": {"this_property": ["Our DFT code, r²SCAN single point with Bader charges (26 atoms, 280 k-points, spin-polarised): 14 min on 16 vCPUs (Intel Xeon)."]}}